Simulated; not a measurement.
{"formula": "Mn2SiO5", "space_group": "Pnnm", "property": "effective masses", "method": {"name": "r²SCAN+U without spin–orbit coupling or phonons, as the bare bands' conductivity masses, averaged over each edge's carriers at 300 K", "program": "The DFT code and BoltzTraP2 26.3.1"}, "notes": ["A carrier's mass is the harmonic mean over directions.", "The distance to the next band is the least at one k-point, among the states within 0.1 eV of the edge.", "The masses are averaged over magnetic domains.", "The moments are held in their order, which a real crystal may have lost at 300 K. Another order, even of nearly the same energy, can halve or double a heavy mass.", "These masses can depend strongly on the U, and with the same U two codes differed by a quarter in one of our tests. Real carriers in such a crystal may hop as small polarons, which are left out.", "Coordinates of k are in the reciprocal axes of the conventional cell.", "The remaining notes are on the crystal's structure and ground state.", "In our tests on oxides, the gap in r²SCAN with a U missed measured ones by 0.5 eV on average, and was about as often too wide as too narrow.", "r²SCAN+U can choose the wrong magnetic order, or give one to a crystal that really has none."], "caution": "Some of these results are doubtful; see the notes after them.", "structure": {"cell": {"a": 8.061, "b": 8.356, "c": 5.78}, "sites": [["Mn", "4e", 0, 0, 0.2463], ["Mn", "4g", 0.3609, 0.1213, 0], ["Si", "4g", 0.257, 0.7505, 0], ["O", "4g", 0.1335, 0.0781, 0], ["O", "4g", 0.3627, 0.5802, 0], ["O", "4g", 0.403, 0.8887, 0], ["O", "8h", 0.1472, 0.7674, 0.2317]], "relaxed_in": "r²SCAN+U (U = 1.7 eV on Mn)", "starting_structure": "a calculated one from the Alexandria database"}, "values": {"electron_mass_mₑ": 12, "electron_masses_by_direction_mₑ": {"along c": 7.5, "along a": 11, "along b": 30}, "electron_density_of_states_mass_mₑ": 15, "effective_density_of_conduction_states_at_300_K_per_cm3": 1.4e+21, "conduction_bottom_at": "near k = (0, 0, 0.44)", "distance_to_the_next_conduction_band_of_its_spin_eV": 0.0, "hole_mass_mₑ": 2.7, "hole_masses_by_direction_mₑ": {"along c": 2.1, "along b": 2.5, "along a": 3.7}, "hole_density_of_states_mass_mₑ": 2.5, "effective_density_of_valence_states_at_300_K_per_cm3": 9.8e+19, "valence_top_at": "Γ", "distance_to_the_next_valence_band_of_its_spin_eV": 0.06}, "ground_state": {"method": "r²SCAN+U", "program": "dft", "energy_above_hull_meV_per_atom": 34, "magnetic_order": "antiferromagnetic", "kind_of_order_is_decided_in_this_method": false}, "notes_on_the_results": {"notes": ["HSE06 puts the conduction bottom at zone-boundary point k = (0, 0.5, 0.5), so the electrons' masses may differ from these.", "The gap of these bands, 1.37 eV, is well under HSE06's, 2.87, but HSE06 can overstate the gaps of such compounds, so either may be the nearer.", "The remaining notes are on the crystal's structure and ground state.", "The magnetic order is undecided, since the lowest states are too close to rank with confidence.", "The gap depends on the order: in r²SCAN+U and on the same k-points, another state, with a net moment of 2.0 μB per formula unit, has a gap that is 0.29 eV narrower.", "In its magnetic order, a distortion strains the crystal by up to 0.2% and shifts atoms by up to 0.01 Å, which is averaged out in the structure that is given."], "on_the_method": {"known_error": "We have no test on magnets or on bands as narrow as its electrons', whose masses depend strongly on the functional and the U, and whose real carriers often hop as small polarons."}}, "run_times": {"this_property": ["r²SCAN+U single point with band energies, 6 runs (32 atoms, 128 k-points, spin-polarised): from 46 s (bands at 1 k-point) to 4.7 min (bands at 320 k-points) on 16 vCPUs, summing to 16 min.", "BoltzTraP2, band interpolation and Boltzmann transport (32 atoms, 10 bands, 433 irreducible k-points): 5 s on 4 vCPUs (AMD EPYC).", "Together these used 4.2 vCPU-hours."]}}